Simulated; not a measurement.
{"formula": "Sc3SnN", "space_group": "Pm-3m", "property": "optical response and colour of a metal", "method": {"name": "r²SCAN", "program": "dft", "known_error": "In our tests on 21 metals, its reflectance near 633 nm missed the measured one by 4 percentage points in the median, but by 19 to 28 in copper, TiN and AuAl₂, and in an earlier test by 38 in VN."}, "notes": ["The spectrum is that of independent particles, without local fields or spin–orbit coupling. The free electrons' damping isn't calculated, but taken as 0.1 eV. The transitions between bands are smeared by 0.1 eV, and their lifetimes, which would smooth peaks and dips, are left out.", "A reflectance is a flat surface's at normal incidence, and the colour is that of its mirror reflection in daylight. They and ε are means over polarisations. The film is free-standing and has that mean ε, and the sunlight is AM1.5G. The sphere is far smaller than the wavelength, and a value for a range is a mean over photon energy. The dip is the lowest clear local minimum from 390 to 750 nm, and its place is only rough.", "The lowest plasmon is taken as the first energy at which ε₁ rises through zero with an ε₂ under 2, or under 5 if that zero is sharp. The strongest peak of energy loss can lie far higher. Over 8 eV ε₁ often grazes zero, so the plasmon can be many eV wide, and another zero could have counted. Its energy hasn't been tested against measurement."], "values": {"unscreened_plasma_energy_of_free_electrons_eV": 3.71, "lowest_plasmon_eV": 14.83, "interband_onset_eV": null, "reflectance_percent": {"450 nm": 34, "550 nm": 32, "633 nm": 40, "650 nm": 44}, "permittivity_at_633_nm": {"ε1": -0.14, "ε2": 8.5}, "dip_in_reflectance": {"wavelength_nm": 570, "reflectance_percent": 31}, "interband_ε2": {"0.5 eV": 0.48, "0.75 eV": 4.3, "1 eV": 24, "1.25 eV": 32, "1.5 eV": 19, "2 eV": 7.8, "3 eV": 10, "5 eV": 8.5}, "plasmonic_quality_−ε1/ε2_at_633_nm": 0.02, "colour_CIELAB": {"L*": 65, "a*": 3, "b*": -1, "C*": 3}, "sunlight_absorbed_by_an_opaque_piece_percent": 53, "daylight_through_a_10_nm_film_percent": 46, "absorption_of_a_small_sphere_in_water_um2_per_um3": {"400 to 700 nm": 16, "700 to 1350 nm": 6.3}, "mean_interband_ε2_from_800_to_2500_nm": 18}, "structure": {"cell": {"a": 4.445}, "sites": [["Sc", "3c", 0, 0.5, 0.5], ["Sn", "1a", 0, 0, 0], ["N", "1b", 0.5, 0.5, 0.5]], "relaxed_in": "r²SCAN", "starting_structure": "a calculated one, made by putting other elements into a structure from the Materials Project or the Crystallography Open Database and relaxing it with the learned potential PET-OMat"}, "ground_state": {"method": "r²SCAN", "program": "dft", "energy_above_hull_meV_per_atom": 0, "magnetic_order": "none"}, "notes_on_the_results": {"notes": ["The mean ε₁ first rises through zero at 0.67 eV, but with an ε₂ of 5.7 that is too damped to count as a plasmon. The lowest zero that is sharp, or has little loss, is the plasmon at 14.83 eV.", "Up to 8 eV, the mean ε₂ of the transitions between bands has local peaks of 32 at 1.2 eV, 17 at 3.4 eV and 14 at 4.6 eV. It is already over 1 at 0.3 eV, the lowest energy that is looked at, so no onset is given. But it falls under 1 higher up. Counting only energies below 5 eV, it stays there longest from 0.39 eV, and that stretch ends at 0.66 eV. A clear window, in which it stays under 1 just above the plasmon, is looked for only where the plasmon lies under 5 eV.", "Between 0.5 and 5 eV, a small sphere of it in water absorbs with its most prominent peak at 4.12 eV, where its cross-section for each volume is 44 μm² per μm³ and ε is 0.03 + 8.7i. By 5 eV that cross-section has risen further, to 61. The sphere's plasmon needs ε₁ near −3.5 and a small ε₂."]}, "run_times": {"this_property": ["r²SCAN single point with independent-particle optics (5 atoms, 686 k-points, 42 empty bands, k·p interpolation between the k-points): 2.4 min on 4 vCPUs (AMD EPYC)."]}}